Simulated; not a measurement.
{"formula": "Bi2S3", "space_group": "Pnma", "property": "the gap and the moments in HISS, a hybrid with two range separations", "method": {"name": "a middle-range hybrid, starting from the crystal as relaxed in r²SCAN+rVV10", "program": "dft", "run_in": "HISS", "in_general": "HISS has exact exchange only at middle range (Lucero et al., 2012). Spin–orbit coupling and zero-point motion are left out. Allowing for those, in our tests it usually beat HSE06 in main-group semiconductors above 1.5 eV (tetrahedral ones mostly within 0.3), copper and silver halides, and wide-gap ionic crystals, though there it stays too narrow. Narrower gaps were too wide, and transition-metal oxides' by up to 3 eV. The DFT code gives the levels and the moments, and our own scripts find the band edges among them.", "caveats": ["Spin–orbit coupling, which is left out, may narrow this gap. In our tests on 266 insulators with bismuth, pooled over methods from PBE and r²SCAN to hybrids and G₀W₀, it took 0.45 eV off the gap in the median, and up to 1.7.", "The authors of HISS fitted its three parameters partly to the band gaps of a small set of solids, and this crystal may have been among them."]}, "notes": ["The DFT code calculated the crystal as relaxed in r²SCAN+rVV10, with no atom moved, in HISS, which has exact exchange only at middle range, on PBE: at most 36%, where two electrons are 0.8 Å apart, and none where they meet or are far apart."], "values": {"band_gap_by_HISS_in_eV": 2.23, "excess_of_the_least_direct_gap_over_the_band_gap_by_HISS_in_eV": 0.03}, "structure": {"cell": {"a": 11.361, "b": 3.987, "c": 11.076}, "sites": [["Bi", "4c", 0.0132, 0.25, 0.1742], ["Bi", "4c", 0.3393, 0.25, 0.9672], ["S", "4c", 0.0491, 0.25, 0.6286], ["S", "4c", 0.2141, 0.25, 0.3067], ["S", "4c", 0.3784, 0.25, 0.5573]], "relaxed_in": "r²SCAN+rVV10", "starting_structure": "a measured one from the Crystallography Open Database"}, "notes_on_the_results": {"notes": ["Band gap (HISS): 2.23 eV, indirect, from a point near k = (0.33, 0, 0) to Γ. At their nearest, the two edges' k-points lie 0.18 Å⁻¹ apart. The least direct gap is 2.27 eV, at a point near k = (0, 0, 0.18). Spin–orbit coupling, which is left out, may narrow this gap. In our tests on 266 insulators with bismuth, pooled over methods from PBE and r²SCAN to hybrids and G₀W₀, it took 0.45 eV off the gap in the median, and up to 1.7. r²SCAN+rVV10's own gap is 1.60 eV, and its least direct gap is 1.64 eV. Here k is in the reciprocal axes of the conventional cell."]}, "run_times": {"this_calculation": ["HISS single point with band energies (20 atoms, 24 k-points, bands at 8 k-points): 2.2 min on 32 vCPUs (AMD EPYC)."]}}